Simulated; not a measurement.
{"formula": "C16H16O2", "space_group": "P2_1/c", "property": "effective masses", "method": {"name": "r²SCAN+rVV10 without spin–orbit coupling or phonons, as the bare bands' conductivity masses, averaged over each edge's carriers at 300 K", "program": "The DFT code and BoltzTraP2 26.3.1"}, "notes": ["A carrier's mass is the harmonic mean over directions.", "The distance to the next band is the least at one k-point, among the states within 0.1 eV of the edge.", "A density-of-states mass gives the effective density of states at 300 K, and can lie under the conductivity mass where a band isn't parabolic.", "Coordinates of k are in the reciprocal axes of the conventional cell."], "caution": "Some of these results are doubtful; see the notes after them.", "values": {"electron_mass_mₑ": 2.2, "electron_masses_by_direction_mₑ": {"at 2° from a": 0.77, "along b": 18, "at 2° from the normal to the ab plane": 40}, "electron_density_of_states_mass_mₑ": 6.1, "effective_density_of_conduction_states_at_300_K_per_cm3": 3.8e+20, "conduction_bottom_at": "near k = (0.5, 0.38, 0)", "distance_to_the_next_conduction_band_eV": 0.0, "hole_mass_mₑ": 9.1, "hole_masses_by_direction_mₑ": {"at 16° from a": 5.8, "along b": 8.0, "at 16° from the normal to the ab plane": 29}, "hole_density_of_states_mass_mₑ": 8.0, "effective_density_of_valence_states_at_300_K_per_cm3": 5.6e+20, "valence_top_at": "Γ", "distance_to_the_next_valence_band_eV": 0.0}, "structure": {"cell": {"a": 5.523, "b": 9.801, "c": 12.162, "beta": 116.62}, "sites": [["C", "4e", 0.017, 0.0173, 0.3478], ["C", "4e", 0.0664, 0.5293, 0.9681], ["C", "4e", 0.1219, 0.0235, 0.1682], ["C", "4e", 0.1525, 0.5331, 0.7872], ["C", "4e", 0.2612, 0.6367, 0.0221], ["C", "4e", 0.3453, 0.6455, 0.8415], ["C", "4e", 0.3959, 0.6938, 0.9639], ["C", "4e", 0.4014, 0.1954, 0.9797], ["H", "4e", 0.0659, 0.5809, 0.3785], ["H", "4e", 0.1287, 0.5981, 0.196], ["H", "4e", 0.1302, 0.557, 0.6081], ["H", "4e", 0.2058, 0.226, 0.974], ["H", "4e", 0.3059, 0.6752, 0.1127], ["H", "4e", 0.2887, 0.094, 0.1844], ["H", "4e", 0.3776, 0.1696, 0.8881], ["H", "4e", 0.4599, 0.104, 0.0375], ["O", "4e", 0.4606, 0.699, 0.7852]], "relaxed_in": "r²SCAN+rVV10", "starting_structure": "a measured one from the Crystallography Open Database"}, "ground_state": {"method": "r²SCAN+rVV10", "program": "dft", "energy_above_hull_meV_per_atom": 169, "magnetic_order": "none"}, "notes_on_the_results": {"notes": ["The remaining notes are on the crystal's structure and ground state.", "Its volume ends 6% smaller than in the measured structure from which it began. The calculation leaves out thermal and zero-point expansion.", "In our tests on crystals of molecules, so narrow a gap in r²SCAN+rVV10 was typically 25 to 40% narrower than HSE06's, which may itself be too narrow."], "on_the_method": {"known_error": "We have no test on crystals of molecules or on bands as narrow as its holes', whose masses depend strongly on the functional, and whose real carriers often hop as small polarons."}}, "run_times": {"this_property": ["r²SCAN+rVV10 single point with band energies, 6 runs (68 atoms, 16 k-points): from 10 s (bands at 1 k-point) to 1.7 min (bands at 320 k-points) on 16 vCPUs (Intel Xeon), summing to 5.0 min.", "BoltzTraP2, band interpolation and Boltzmann transport (68 atoms, 8 bands, 467 irreducible k-points): 3 s on 4 vCPUs (Intel Xeon).", "Together these used 80 vCPU-minutes."]}}